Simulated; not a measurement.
{"formula": "TiFeAl", "space_group": "Cmcm", "property": "magnetic ground state among collinear orders", "method": {"name": "r²SCAN", "program": "our DFT code", "known_error": "On metals of V to Ni other than oxides and halides in our tests, it told rightly whether a magnet has a net moment or is an antiferromagnet in 82 of 96, made strong magnets' net moments 14% too large on average, and gave moments to 13 of 22 that have no magnetic order. Its competing phases and elements may have used any of our builds. Put on one zero, their energies agreed within 0.13 meV per atom in nine of ten, but about one magnetic run in fifty ended in another state."}, "notes": ["The moments are spins alone, and a site's is that within a sphere whose radius is about 0.4 of its atom's shortest bond.", "The polarisation is averaged over about 0.1 eV.", "Moments that are too large can reverse the polarisation's sign, as they do in iron.", "r²SCAN puts the magnetic metals Cr, Fe and Co too low in energy beside many of their compounds, so one that has been made can seem unstable, most of all where that element is among its competing phases.", "In our tests r²SCAN made most magnetic metals' net moments too large, a few by over half. A weak moment can be several times too large, and even a large one may not be real."], "caution": "Some of these results are doubtful; see the notes after them.", "values": {"magnetic_order": "ferrimagnetic", "kind_of_order_is_decided_in_this_method": false, "net_moment_μB_per_formula_unit": 1.33, "magnetisation_T": 0.36, "site_moments_μB": {"Ti": -0.62, "Fe": 2.24}, "spin_polarisation_at_fermi_level_percent": 12, "list_of_orders": [{"order": "parallel spins on Fe with Ti opposed", "energy_meV_per_magnetic_atom": 0}, {"order": "spins opposed in none of the Fe–Fe pairs at 2.96 Å, none at 4.19 Å and half at 5.19 Å", "energy_meV_per_magnetic_atom": 23}, {"order": "spins opposed in none of the Fe–Fe pairs at 2.96 Å, none at 4.19 Å and all at 5.19 Å", "energy_meV_per_magnetic_atom": 30}, {"order": "spins opposed in half of the Fe–Fe pairs at 2.96 Å, all at 4.19 Å and half at 5.19 Å", "energy_meV_per_magnetic_atom": 104}, {"order": "spins opposed in all of the Fe–Fe pairs at 2.96 Å, none at 4.19 Å and none at 5.19 Å (1.3 μB on Fe)", "energy_meV_per_magnetic_atom": 108}]}, "structure": {"cell": {"a": 4.178, "b": 9.861, "c": 4.163}, "sites": [["Ti", "4c", 0, 0.1023, 0.25], ["Fe", "4c", 0, 0.7583, 0.25], ["Al", "4c", 0, 0.4018, 0.25]], "relaxed_in": "r²SCAN", "starting_structure": "a calculated one from the Alexandria database"}, "ground_state": {"method": "r²SCAN", "program": "our DFT code", "energy_above_hull_meV_per_atom": 42}, "repeats": [{"of": "relaxation and ground state", "report": ["VASP relaxed TiFeAl again in r²SCAN, from our DFT code's structure but with its own starting spins, with VASP's own PAW files and energies of the elements. Our DFT code's values are in brackets.", "It has space group Cmcm, with a = 4.178 Å (4.178 Å), b = 9.856 Å (9.861 Å), c = 4.160 Å (4.163 Å), and no atom shifted by more than 0.003 Å within the cell.", "Formation energy: −0.322 eV per atom (−0.321).", "Volume: 14.28 Å³ per atom (14.29).", "Gap: 0.00 eV (0.00).", "Net moment: 1.33 μB per formula unit (1.33).", "Largest site moment: 2.24 μB (2.24).", "Magnetism: undecided, since the lowest states are too close to rank with confidence. One has opposed spins and no net moment, and the results here are for another, which is ferrimagnetic, with a net moment of 1.33 μB per formula unit (μ₀M = 0.362 T). The moments within atomic spheres, whose radii are about 0.4 of each atom's shortest bond and so grow with it, are Ti −0.63, Fe 2.24 μB.", "This is the lowest state found from 17 collinear starts. On the structure relaxed from parallel spins, rougher runs with fewer k-points give the states these energies in meV per Fe, by the share of Fe–Fe pairs that are opposed: parallel on Fe with Ti opposed, 0; none at 2.96 Å, none at 4.19 Å and half at 5.18 Å, +23; none at 2.96 Å, none at 4.19 Å and all at 5.18 Å, +31; half at 2.96 Å, all at 4.19 Å and half at 5.18 Å, +105; all at 2.96 Å, none at 4.19 Å and none at 5.18 Å (1.3 μB on Fe), +105. With each relaxed and with the full k-points, the best other state whose large spins aren't parallel (none at 2.96 Å, none at 4.19 Å and all at 5.18 Å) lies 1.2 meV per Fe higher. The list leaves out further states, from +109 up.", "The best other state, which lay at +31 meV per Fe in the rougher runs, has relaxed into a structure that differs from this one by a strain of up to 5.1% and shifts of up to 0.02 Å. A start with parallel spins that is relaxed from there reaches no clearly lower form."], "run_times": {"this_calculation": ["VASP, r²SCAN single point, 13 runs (light settings): from 64 s (6 atoms, 75 k-points, spin-polarised) to 1.9 h (12 atoms, 128 k-points, spin-polarised) on 4 vCPUs (AMD EPYC), summing to 4.2 h.", "VASP, r²SCAN single point, 11 runs (spin-polarised): from 4.4 min (6 atoms, 504 k-points) to 3.3 h (24 atoms, 128 k-points) on 16 vCPUs, summing to 6.5 h.", "The learned potential PET-OMat, finite-difference Hessian to precondition DFT's relaxation, 7 runs: from 7 s (6 atoms) to 14 s (24 atoms) on 4 vCPUs (AMD EPYC), summing to 73 s.", "VASP, r²SCAN relaxation, 6 runs: from 4.7 min (6 atoms, 216 k-points, 5 steps) to 48 min (12 atoms, 147 k-points, spin-polarised, 4 steps) on 16 vCPUs, summing to 2.1 h.", "VASP, r²SCAN relaxation, unfinished (24 atoms, 64 k-points, spin-polarised): 6.0 h on 16 vCPUs (Intel Xeon).", "VASP, r²SCAN single point with band energies (6 atoms, 512 k-points, bands at 218 k-points, spin-polarised): 8.2 min on 16 vCPUs (AMD EPYC).", "Together these used 253 vCPU-hours."]}}], "notes_on_the_results": {"notes": ["By their coarse meshes of k-points, the list's energies can be several meV off.", "Another structure of this formula, one from the Materials Project in space group Amm2, lies 18 meV per atom below the crystal.", "The magnetic order is undecided, since the lowest states are too close to rank with confidence. One of them has opposed spins and no net moment, and the values are for another.", "This is the lowest state found from 17 collinear starts. The list's distances and energies, per Fe, are from rougher runs with fewer k-points, on the structure relaxed from parallel spins. With the two compared states relaxed and with the full k-points, the best other state whose large spins aren't parallel (spins opposed in none of the pairs at 2.96 Å, none at 4.19 Å and all at 5.19 Å) lies 0.5 meV per Fe higher. The list leaves out further states, from +109 up.", "The best other state, which lay at +30 meV per Fe in the rougher runs, has relaxed into a structure that differs from the ground state's by a strain of up to 5.2% and shifts of up to 0.02 Å. A start with parallel spins that is relaxed from there reaches no clearly lower form."]}}